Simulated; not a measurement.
{"formula": "Ho2Zn(SO4)2(TeO3)2", "space_group": "P-1", "property": "refractive index and optical absorption", "method": {"name": "r²SCAN by independent particles, moved to HSE06's gap, without excitons, local fields, phonons or spin–orbit coupling", "program": "our DFT code"}, "notes": ["If p, d or f levels of Te form a band edge, spin–orbit coupling mixes them, which can brighten a weak or forbidden transition, though not one that parity forbids, and can shrink the spread between polarisations. The 4f electrons of Ho are held in the core, so every transition from or to them is missing, and the real crystal can absorb light below these onsets.", "Coordinates of k are in the reciprocal axes of the conventional cell.", "The remaining notes are on the crystal's structure and ground state.", "Ho is calculated as trivalent, with its 4f electrons held in the core, so their moment and levels are left out. Its PAW file is pslibrary's, regenerated with an added f projector that was set by agreement with VASP.", "The gap in r²SCAN is usually too narrow, but the 4f levels that are left out, above all Pr's and Tb's, can really lie inside a wide gap, and make the real one narrower still.", "The ground state's values with spin–orbit coupling are our DFT code's without it, plus the changes that VASP finds in r²SCAN, since our DFT code can't add it with our PAW files that hold 4f electrons in the core."], "structure": {"cell": {"a": 5.232, "b": 7.776, "c": 8.055, "alpha": 64.27, "beta": 73.24, "gamma": 85.44}, "sites": [["Ho", "2i", 0.0775, 0.2518, 0.5177], ["Zn", "1a", 0, 0, 0], ["Te", "2i", 0.4847, 0.7255, 0.1625], ["S", "2i", 0.2408, 0.7538, 0.7483], ["O", "2i", 0.1092, 0.5913, 0.751], ["O", "2i", 0.1336, 0.77, 0.9304], ["O", "2i", 0.1785, 0.9249, 0.5865], ["O", "2i", 0.2479, 0.5593, 0.3958], ["O", "2i", 0.2487, 0.923, 0.1686], ["O", "2i", 0.2783, 0.1943, 0.7459], ["O", "2i", 0.4686, 0.2672, 0.2871]], "relaxed_in": "r²SCAN", "starting_structure": "a calculated one from the Materials Project"}, "values": {"refractive_index_at_long_wavelengths": 1.81, "electronic_permittivity": 3.29, "refractive_index_at_589_nm": 1.84, "refractive_index_at_589_nm_by_polarisation": {"at 30° from c": 1.79, "at 53° from b": 1.85, "at 19° from a": 1.88}, "birefringence_at_long_wavelengths": 0.082, "birefringence_at_589_nm": 0.09, "abbe_number": 46, "onset_of_direct_absorption_at_1_per_μm_eV": 5.96, "onset_above_band_gap_eV": 0.13, "onset_of_direct_absorption_at_10_per_μm_eV": 5.98, "direct_absorption_at_589_nm_per_μm": 0, "efficiency_of_an_ideal_solar_cell_0.5_μm_thick_by_direct_absorption_percent": 0.0}, "ground_state": {"method": "r²SCAN", "program": "our DFT code", "energy_above_hull_meV_per_atom": 0, "magnetic_order_without_4f_moments": "none"}, "notes_on_the_results": {"notes": ["Every transition is moved up by 1.13 eV, which makes the least direct gap 5.96 eV, as in HSE06. The band gap in HSE06 is 5.83 eV, and without phonons nothing is absorbed between the two.", "The transition across r²SCAN's least direct gap, at a point near k = (0.17, 0.2, 0.42), is weak: its Kane energy 2|p|²/m is 0.16 eV, as a mean over polarisations. The first transition at that point whose mean Kane energy is 1 eV or more lies 1.13 eV higher. But absorption is strong just above that gap, so the transition across the least direct gap doesn't describe the edge.", "Some polarisation reaches 1 per μm at 5.96 eV, and at 6.30 eV all of them do, a spread of 0.34 eV. The first polarisation lies at 43° from a and the last at 39° from c, 89° apart.", "Up to 13 eV, the mean ε₂, smoothed, has peaks of 3.0 at 7.0 eV, 3.1 at 7.4 eV, 3.3 at 9.1 eV and 3.7 at 11.1 eV.", "The onsets share the error of HSE06's gap. In our tests on crystals other than halides to which it gave 4 to 6 eV, HSE06 missed 14 measured band gaps by 0.4 eV on average, nearly always too narrow, and 28 edges of absorption by as much, either way."], "on_the_method": {"known_error": "We have no test with 4f electrons held in the core, and in our tests on 54 other crystals with direct gaps over 1.2 eV, it missed the refractive index measured below the gap by 3% on average."}}, "run_times": {"this_property": ["Our DFT code, HSE06 single point with band energies (21 atoms, 24 k-points, bands at 5 k-points): 2.5 min on 16 vCPUs (AMD EPYC).", "Our DFT code, r²SCAN single point with independent-particle optics, 2 runs (21 atoms, 72 k-points): 15 s (1 k-point for the optics, 50 empty bands) and 3.7 min (72 empty bands) on 16 vCPUs (AMD EPYC).", "Together these used 1.7 vCPU-hours."]}}